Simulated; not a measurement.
{"formula": "LaOF", "space_group": "P4/nmm", "property": "orbital make-up of the electronic states", "method": {"name": "r²SCAN, with Löwdin's projections of the states", "program": "our DFT code", "known_error": "In our tests on 61 crystals, our DFT code and VASP agreed within 0.05 eV on a centre and 1 point on a share nine times in ten, but another choice of orbitals often changes a share by 10 to 60% of itself, and typically moves a centre by 0.1 eV, or by 0.3 for an early metal's d and 0.7 for a metal's p."}, "notes": ["Our DFT code projects the states on free atoms' orbitals, made orthogonal by Löwdin's method, and our own script averages over energy, so counts and shares are approximate.", "A shell's centre is the mean energy of the middle 80% of its filled states, over all its element's atoms, and its marks are the means around their 10% and 90% points. Its count includes its share of the bonds, so a formally empty shell has one too.", "What a shell has below the lowest energy that is counted, as in the 2s bands of N, O and F, is left out, so its count can be short.", "Energies are from the valence-band top, and states are counted down to −12 eV. A shell may have gaps between its marks, so its centre is a mean and needn't be a level. Weight in a distant band can pull a mark far out, and the centre too.", "The shares of the highest filled and the lowest empty state are means over any states that are degenerate with them. Those within 0.3 eV can differ, since a flatter band nearby can outweigh that state.", "The rest of the states lies in shells that aren't named, such as most elements' outer s, or in no orbital, as between the atoms. Most metals' empty p shells aren't projected on, so their neighbours' counts and shares take in part of that weight.", "The d shell of La is wide enough to take in part of the neighbours' states, so its weight in the filled states can be too high.", "The f shell of La is empty in the free atom, so its count is mixed in from other states, and its weight in the filled states depends much on the projection.", "r²SCAN puts the empty f levels of La too low, so their share of the lowest empty states can be too high.", "The remaining notes are on the crystal's structure and ground state.", "The gap in r²SCAN is typically 20 to 30% too narrow, by our tests."], "values": {"filled_shells": {"La 5d": {"electrons_per_atom": 1.1, "centre_eV": -2.16, "lower_mark_eV": -4.1, "upper_mark_eV": -0.8}, "La 4f": {"electrons_per_atom": 0.2, "centre_eV": -1.17, "lower_mark_eV": -3.5, "upper_mark_eV": -0.2}, "O 2p": {"electrons_per_atom": 4.7, "centre_eV": -1.02, "lower_mark_eV": -1.7, "upper_mark_eV": -0.2}, "F 2p": {"electrons_per_atom": 5.5, "centre_eV": -3.67, "lower_mark_eV": -4.2, "upper_mark_eV": -2.8}}, "shares_within_0.3_eV_of_the_valence_band_top_percent": {"O 2p": 86, "La 4f": 4, "La 5d": 4, "F 2p": 2, "the rest": 4}, "shares_within_0.3_eV_of_the_conduction_band_bottom_percent": {"La 4f": 46, "La 5d": 43, "O 2p": 5, "F 2p": 3, "the rest": 3}, "shares_of_the_highest_filled_state_percent": {"O 2p": 87, "La 5d": 4, "La 4f": 4, "F 2p": 3, "the rest": 3}, "shares_of_the_lowest_empty_state_percent": {"La 5d": 47, "La 4f": 44, "O 2p": 5, "F 2p": 3, "the rest": 2}}, "structure": {"origin_choice": 2, "cell": {"a": 4.076, "c": 5.825}, "sites": [["La", "2c", 0.25, 0.25, 0.2156], ["O", "2a", 0.75, 0.25, 0], ["F", "2b", 0.75, 0.25, 0.5]], "relaxed_in": "r²SCAN", "starting_structure": "a calculated one from the Materials Project"}, "ground_state": {"method": "r²SCAN", "program": "our DFT code", "energy_above_hull_meV_per_atom": 0, "magnetic_order": "none"}, "run_times": {"this_property": ["Our DFT code, r²SCAN single point with density of states (6 atoms, 180 k-points, 1,960-point k-mesh for the density of states): 11 s on 4 vCPUs (AMD EPYC)."]}}